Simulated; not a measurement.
{"material": "amorphous Hf₇₀Zr₂₀Al₁₀ oxide", "family": "amorphous high-κ oxides", "design": {"base": "Hf", "second": "Zr", "second_percent": 20, "third": "Al", "third_percent": 10, "fourth": null, "fourth_percent": 0, "nitrogen": 0}, "nominal_atomic_percent": {"Al": 3.39, "Hf": 23.73, "O": 66.1, "Zr": 6.78}, "method": "One cell of this glass, which learned potentials quenched from the melt and DFT then relaxed. One cell's values scatter about the glass's. Springs kept the hot anions from pairing. So fast a quench leaves more disorder than a real glass has, and the composition may really crystallise or unmix. VASP then calculated the cells in r²SCAN+rVV10 at one k-point, without spin. A cell counts as relaxed if no force is over 0.15 eV/Å. A learned potential proposes how the ions follow a strain or a field, and directions in which it slides are pinned. That can leave one cell's modulus a fifth too high. The moduli are Voigt's averages, an upper bound. Neighbours are counted within 1.32 times the cation's usual distance to its three nearest anions, and their means are over the cations. The mean bond length averages each kind of bond's median. The formation energy is from the elements' crystals and molecules, whose runs had their own cutoff and k-meshes, with no correction. The electrons' responses are plain r²SCAN's. The spectrum is of independent electrons on a finer mesh, with the empty bands raised by HSE06's shift. Tauc's line is fitted where α is 30,000 to 200,000 per cm, and no gap is given where it ends well below the cells' lowest transitions. The index is at 633 nm, from ε∞ in a finite field, with that spectrum's dispersion.", "check_against_measurements": {"summary": "Against measurements on dense films and bulk glasses of oxides and oxynitrides, this method's mean error, and its root-mean-square error in a change, were: density 1% low and 5% (45 cases); Young's modulus 18% low and 21% (29 cases); index 1% high and 3% (34 cases); dielectric constant κ 3% low and 37% (76 cases); Tauc gap 13% low and 23% (31 cases, and 1 with no value). Over amorphous materials of all sorts, they were 1% high and 2% for 50 bond lengths, and 1% high and 13% for 53 coordination numbers. No formation energy or thermal conductivity was compared.", "properties": {"density": {"bar": "met", "least_change_taken_as_resolved": "12%"}, "Young's modulus": {"bar": "missed, with an error in a change of 21% (23% among films), against a bar of 11% and 64% for predicting no change", "least_change_taken_as_resolved": "26%"}, "refractive index": {"bar": "missed, with an error in a change of 4.1% among films, against a bar of 3.5% and 19% for predicting no change", "least_change_taken_as_resolved": "7%"}, "dielectric constant κ": {"bar": "missed, with an error in a change of 37% (45% among films), against a bar of 15% and 90% for predicting no change", "least_change_taken_as_resolved": "57%"}, "Tauc gap": {"bar": "missed, with an error in a change of 23%, against a bar of 9% and 39% for predicting no change", "least_change_taken_as_resolved": "26%"}, "mean bond length": {"bar": "missed, with an error in a change of 2.7% among films, against a bar of 2% and 22% for predicting no change", "least_change_taken_as_resolved": "4%"}, "mean coordination number": {"bar": "missed, with an error in a change of 13% (15% among films), against a bar of 10% and 69% for predicting no change", "least_change_taken_as_resolved": "17%"}}}, "atoms_in_the_cell": {"Al": 2, "Hf": 24, "O": 65, "Zr": 7}, "density_g_per_cm3": 8.446, "youngs_modulus_gpa": 181.305, "mean_coordination": 6.424, "mean_bond_length_angstrom": 2.113, "formation_energy_ev_per_atom": -3.722, "bulk_modulus_gpa": 157.186, "shear_modulus_gpa": 69.319, "failures": [], "structure_from_the_learned_potential": {"cubic_cell_side_angstrom": 10.608, "positions_angstrom": {"Al": [[7.083, 8.488, 7.71], [2.367, 6.477, 7.617]], "Hf": [[3.019, 1.508, 9.506], [4.089, 8.51, 9.22], [0.562, 3.649, 7.293], [3.6, 2.394, 6.413], [3.095, 0.022, 3.503], [1.113, 9.675, 8.409], [0.785, 1.111, 1.216], [6.301, 0.769, 7.673], [6.217, 0.861, 4.134], [9.061, 6.863, 9.341], [9.531, 0.105, 6.236], [9.045, 6.484, 2.735], [0.895, 8.392, 0.988], [0.915, 2.653, 4.128], [5.796, 8.126, 4.374], [8.695, 2.958, 2.225], [8.782, 10.195, 2.848], [8.396, 6.347, 6.05], [6.127, 4.848, 3.675], [8.497, 2.774, 9.421], [3.35, 3.425, 1.83], [0.834, 4.55, 10.487], [6.652, 8.336, 0.809], [9.026, 10.279, 10.039]], "O": [[2.796, 8.004, 0.337], [1.878, 2.697, 0.272], [3.107, 10.231, 8.66], [7.389, 6.528, 3.993], [9.615, 3.609, 3.995], [6.98, 4.769, 5.913], [10.364, 2.04, 6.039], [9.792, 9.539, 4.497], [9.539, 7.285, 7.426], [2.093, 7.954, 8.472], [7.785, 4.828, 2.232], [9.907, 0.264, 8.284], [1.931, 10.071, 1.838], [4.355, 2.174, 0.366], [4.866, 0.951, 2.607], [2.186, 1.816, 2.616], [10.423, 8.688, 9.737], [0.312, 7.548, 2.652], [7.791, 6.671, 0.441], [2.693, 5.036, 0.703], [5.467, 1.539, 5.898], [7.171, 6.622, 8.085], [4.917, 6.235, 4.745], [4.593, 1.762, 8.198], [7.774, 10.056, 7.036], [8.374, 8.223, 2.221], [7.197, 3.004, 0.494], [5.159, 4.904, 1.683], [5.442, 7.772, 2.351], [6.907, 7.856, 6.035], [7.202, 0.943, 9.509], [7.79, 2.338, 7.508], [10.459, 3.238, 9.115], [7.854, 8.645, 9.412], [1.285, 0.388, 10.007], [1.927, 6.593, 5.905], [4.122, 4.309, 6.461], [8.445, 4.795, 9.555], [7.484, 1.252, 2.431], [10.181, 1.379, 2.911], [6.953, 3.056, 3.99], [2.53, 1.301, 5.015], [2.146, 2.306, 7.87], [9.412, 1.575, 0.278], [7.584, 10.108, 0.936], [5.279, 7.089, 10.392], [2.916, 6.587, 3.101], [10.12, 9.954, 1.227], [4.278, 3.779, 3.733], [1.818, 3.736, 5.67], [1.814, 4.189, 3.186], [4.73, 9.853, 4.562], [10.218, 3.876, 1.293], [0.028, 6.413, 0.103], [5.557, 9.375, 8.034], [0.656, 9.53, 6.474], [9.818, 6.576, 4.638], [7.059, 9.659, 3.787], [5.685, 4.403, 9.096], [2.24, 9.023, 4.205], [1.499, 5.138, 8.397], [8.182, 1.086, 4.994], [5.176, 9.802, 0.121], [9.487, 4.562, 6.631], [4.14, 6.772, 7.885]], "Zr": [[8.339, 3.09, 5.601], [6.639, 5.013, 0.133], [6.045, 0.996, 0.794], [5.574, 5.395, 7.449], [2.999, 5.267, 4.61], [3.852, 6.661, 1.414], [0.723, 8.102, 4.852]]}}, "structure_relaxed_by_dft": {"cubic_cell_side_angstrom": 10.576, "positions_angstrom": {"Al": [[7.059, 8.45, 7.699], [2.36, 6.462, 7.604]], "Hf": [[2.994, 1.508, 9.474], [4.065, 8.485, 9.206], [0.557, 3.631, 7.271], [3.597, 2.386, 6.394], [3.083, 0.03, 3.489], [1.099, 9.646, 8.378], [0.777, 1.113, 1.215], [6.28, 0.751, 7.651], [6.194, 0.849, 4.122], [9.04, 6.852, 9.309], [9.502, 0.1, 6.213], [9.026, 6.461, 2.691], [0.894, 8.37, 0.979], [0.903, 2.65, 4.115], [5.772, 8.095, 4.37], [8.65, 2.952, 2.201], [8.757, 10.174, 2.851], [8.398, 6.321, 6.009], [6.112, 4.834, 3.662], [8.47, 2.762, 9.383], [3.348, 3.41, 1.831], [0.839, 4.535, 10.449], [6.65, 8.311, 0.811], [8.998, 10.254, 10.021]], "O": [[2.807, 7.992, 0.357], [1.863, 2.697, 0.275], [3.087, 10.195, 8.645], [7.386, 6.523, 3.977], [9.576, 3.608, 3.979], [6.958, 4.758, 5.861], [10.335, 2.039, 6.009], [9.744, 9.49, 4.493], [9.5, 7.321, 7.382], [2.065, 7.921, 8.477], [7.741, 4.817, 2.218], [9.862, 0.271, 8.258], [1.934, 10.049, 1.821], [4.33, 2.169, 0.362], [4.839, 0.956, 2.598], [2.177, 1.812, 2.616], [10.378, 8.663, 9.711], [0.313, 7.528, 2.639], [7.802, 6.646, 0.451], [2.693, 5.019, 0.694], [5.465, 1.548, 5.881], [7.173, 6.591, 8.111], [4.903, 6.204, 4.754], [4.572, 1.73, 8.175], [7.743, 9.997, 6.991], [8.362, 8.209, 2.197], [7.161, 2.994, 0.482], [5.137, 4.859, 1.671], [5.449, 7.715, 2.354], [6.832, 7.767, 6.053], [7.187, 0.934, 9.477], [7.785, 2.312, 7.47], [10.427, 3.211, 9.087], [7.821, 8.629, 9.395], [1.252, 0.391, 9.973], [1.923, 6.578, 5.898], [4.094, 4.305, 6.466], [8.438, 4.776, 9.527], [7.446, 1.247, 2.424], [10.142, 1.379, 2.91], [6.924, 3.035, 3.964], [2.518, 1.298, 5.009], [2.129, 2.298, 7.842], [9.374, 1.583, 0.302], [7.564, 10.088, 0.947], [5.281, 7.042, 10.363], [2.909, 6.575, 3.095], [10.094, 9.927, 1.236], [4.266, 3.755, 3.739], [1.811, 3.728, 5.651], [1.804, 4.183, 3.166], [4.716, 9.829, 4.556], [10.174, 3.89, 1.291], [0.039, 6.401, 0.114], [5.54, 9.349, 8.025], [0.666, 9.518, 6.441], [9.813, 6.529, 4.604], [7.039, 9.606, 3.786], [5.693, 4.387, 9.009], [2.239, 8.991, 4.184], [1.486, 5.123, 8.377], [8.166, 1.067, 4.95], [5.163, 9.759, 0.132], [9.448, 4.559, 6.617], [4.123, 6.775, 7.865]], "Zr": [[8.309, 3.075, 5.57], [6.609, 5.017, 0.093], [6.026, 1.004, 0.791], [5.563, 5.422, 7.373], [2.982, 5.251, 4.599], [3.852, 6.627, 1.411], [0.722, 8.069, 4.841]]}}, "run_times": ["melt and quench on the learned potential PET-MAD-S 1.6 (with VASP's single points, to correct its pressure), 6 runs (98 to 103 atoms): 7,082 to 10,387 s each on 4 vCPUs (AMD EPYC).", "r²SCAN+rVV10 relaxation in VASP, 6 runs (98 to 103 atoms): 401 to 672 s each on 16 vCPUs (AMD EPYC).", "r²SCAN response to a field in VASP, 4 runs (98 to 103 atoms): 1,231 to 1,819 s each on 16 vCPUs (AMD EPYC, Intel Xeon).", "r²SCAN+rVV10 force constants in VASP, 4 runs (98 to 103 atoms): 486 to 955 s each on 16 vCPUs (AMD EPYC, Intel Xeon).", "r²SCAN+rVV10 elastic constants in VASP, 6 runs (98 to 103 atoms): 805 to 2,010 s each on 16 vCPUs (AMD EPYC, Intel Xeon).", "HSE06 levels in VASP, 4 runs (98 to 103 atoms): 216 to 329 s each on 16 vCPUs (AMD EPYC).", "r²SCAN optical spectrum in VASP, 4 runs (98 to 103 atoms): 555 to 1,000 s each on 16 vCPUs (AMD EPYC)."]}